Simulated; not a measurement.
{"material": "amorphous SiO₂/largely crystalline HfO₂ with an oxide layer of 50% Lu and 50% Sc", "family": "dipole layers between amorphous silica and largely crystalline hafnia", "design": {"dopant": "Sc", "codopant": "Lu", "share": 50}, "added_cations_1e14_per_cm2": {"Lu": 3.63, "Sc": 3.63}, "method": "Learned potentials made this structure. NEP89 quenched the two films, and PET-MAD relaxed them, and then, with every mass set to 25 u, melted the middle of the stack at 5000 K, held it at 3200 K for 4.5 ps, cooled it to 1400 K in 9 ps and then to 100 K, and relaxed it. r²SCAN at 500 eV (PAW, Γ point, dipole correction) then relaxed it for up to 12 steps, towards 0.12 eV/Å. Atoms tagged 0 stayed where the potentials put them, and those tagged 2 moved as one body. The undoped stacks' and crystalline oxides' values were calculated beforehand in the DFT code, with the same PAW files. A threshold shift is the vacuum step of a blank, which is the same stack with a layer of HfO₂, less this stack's.", "check_against_measurements": "This method missed its check: for six elements, differences between mean shifts were 0.32 V off, where 0.25 was allowed and predicting no change gives 0.44. That supports a large change's direction, and not its size. The other quantities are unchecked. No measured shift was compared for Lu. Measured with Sc alone, in other stacks: −0.05 V for a whole film of its oxide, with fixed charge taken out (Adachi et al., ECS Transactions 11(4), 157, 2007).", "limits": "There is no silicon channel, gate metal or fixed charge, and the layer was put at the interface by hand. The potentials have no explicit long-range electrostatics. PET-MAD's energies favour large dipoles more than r²SCAN's do, so it probably exaggerates differences between layers. The slab's free faces can set its gap. The melt's height is fixed by an assumed volume for each oxide, which the added thickness mostly repeats.", "note": "This is one small glass. Its step scatters from glass to glass by 0.6 to 1.2 V, depending on the layer, so only the mean of many is a prediction. A state's shares are as the DFT code divides it among the atoms, and another division would give other shares.", "zero_of_the_shifts": "The blank only adds HfO₂ to HfO₂, which should shift nothing, yet its vacuum step lies 0.26 ± 0.05 V from that of the stack with no layer, for an unknown cause. So the zero of these shifts is unsure by about that much, and those from the blank were mostly more negative than the measured ones. This layer's mean shift is negative from the blank and positive from the stack with no layer, so the calculation doesn't show which way it moves a threshold.", "threshold_shift_of_all_cells_V": {"mean": -0.151, "standard_error": 0.079, "cells": 128, "mean_from_the_stack_with_no_layer": 0.113}, "r2SCAN": {"vacuum_step_hafnia_less_silica_eV": -0.421, "slab_gap_eV": 3.772, "highest_filled_state_shares": {"O": 0.96, "Si": 0.0, "Hf": 0.04, "Lu": 0.0, "Sc": 0.0}, "lowest_empty_state_shares": {"O": 0.23, "Si": 0.0, "Hf": 0.17, "Lu": 0.0, "Sc": 0.59}, "threshold_shift_V": -1.281, "largest_force_left_eV_per_angstrom": 0.11, "dopants": {"Lu": {"effective_coordination_number": 4.77, "oxygen_bond_angstrom": 2.153, "share_of_its_oxygens_on_Si": 0.5, "share_of_its_oxygens_on_Hf": 0.6}, "Sc": {"effective_coordination_number": 4.59, "oxygen_bond_angstrom": 2.067, "share_of_its_oxygens_on_Si": 0.33, "share_of_its_oxygens_on_Hf": 0.78}}, "Si_O_Si_bridges": 41, "oxygens_on_one_Si": 15, "O_O_bonds": 0}, "structure_from_the_learned_potentials": {"cell_angstrom": [10.5, 10.5, 29.0], "elements": "O O O O O Si Si Si Si O Si Si O O O O O O O O Si Si O O Si Si O O O O Si O O Si Si O O Si O O Si Si Si Si O Si O O O O O O Si Si O O O Si O O O O O Si O O O O O Si O O Hf O Hf Hf Hf Hf O O O O O O O O O O O Hf O O O O O O O O O O O O O O Hf Hf Hf O O O O O Hf Hf Hf O O O O O Hf Hf Hf Hf Hf Hf O Hf O Hf Hf O O O O O Hf Hf O O Hf O O O O O O Lu Lu O O O Sc Sc O O Lu O O O Lu Sc O Sc", "tags": "01101001111001001110010101100011110000111111101110000111000000000011100122111121112121122122212112121221121221212121121212212222112211112122211211111111111111111111", "positions_angstrom": [[1.5, 6.109, 8.757], [1.181, 10.027, 11.437], [9.244, 9.218, 11.816], [9.453, 1.032, 5.43], [5.044, 6.461, 15.153], [4.208, 8.184, 6.435], [9.647, 2.476, 6.225], [10.229, 6.196, 11.98], [4.953, 7.714, 14.116], [3.748, 9.816, 10.829], [7.986, 3.768, 9.601], [3.072, 6.487, 8.624], [7.533, 4.379, 8.127], [8.326, 2.88, 12.245], [8.498, 3.562, 5.812], [2.8, 2.696, 7.749], [2.287, 1.478, 10.071], [10.376, 4.506, 12.293], [5.376, 5.775, 11.421], [9.347, 2.106, 7.788], [7.524, 4.675, 6.54], [9.801, 3.128, 11.568], [7.769, 8.031, 7.869], [2.912, 1.08, 12.583], [6.704, 9.218, 7.899], [0.226, 7.056, 9.119], [9.039, 6.564, 12.971], [3.265, 4.152, 5.665], [8.193, 6.123, 6.156], [9.105, 8.671, 5.629], [2.536, 0.328, 11.201], [5.759, 3.164, 11.895], [9.5, 0.393, 9.878], [6.92, 1.919, 11.659], [9.963, 10.041, 5.942], [0.976, 9.902, 5.422], [5.645, 8.907, 6.714], [2.952, 1.328, 8.614], [6.011, 0.6, 11.109], [0.067, 1.323, 15.591], [6.438, 4.723, 11.949], [3.85, 6.12, 11.698], [10.253, 9.662, 10.688], [1.054, 0.702, 16.703], [9.983, 6.323, 10.368], [2.338, 2.895, 6.193], [7.054, 1.066, 13.174], [3.386, 6.623, 10.234], [7.524, 4.848, 10.746], [3.351, 7.867, 7.788], [0.69, 3.065, 6.061], [9.98, 10.101, 7.564], [4.397, 5.188, 6.303], [5.097, 10.336, 10.042], [5.896, 9.14, 9.32], [6.72, 4.967, 13.52], [5.934, 4.643, 6.1], [2.359, 10.478, 6.037], [3.961, 5.355, 7.872], [3.424, 9.337, 5.615], [2.252, 0.192, 7.67], [2.692, 1.472, 5.443], [4.458, 0.77, 8.878], [8.807, 7.499, 6.762], [10.143, 7.243, 7.625], [4.354, 6.725, 5.688], [0.369, 8.568, 9.657], [9.586, 3.489, 9.997], [7.295, 2.347, 10.016], [9.003, 0.622, 8.345], [7.481, 0.161, 7.916], [3.211, 4.808, 12.477], [3.834, 5.128, 23.149], [4.984, 3.377, 23.574], [6.341, 4.848, 15.735], [3.771, 2.573, 16.08], [1.099, 1.262, 13.857], [9.943, 5.941, 16.896], [10.234, 3.387, 23.578], [1.338, 10.325, 19.924], [3.366, 5.32, 18.824], [1.458, 3.295, 19.974], [2.542, 3.385, 23.524], [6.316, 8.239, 13.542], [5.305, 5.128, 21.76], [7.56, 1.202, 17.854], [2.328, 6.794, 15.155], [5.304, 8.63, 21.757], [10.231, 10.386, 23.573], [5.159, 8.801, 19.315], [7.789, 10.384, 23.523], [7.831, 8.634, 21.566], [5.305, 1.631, 21.755], [0.994, 1.658, 17.984], [2.54, 10.382, 23.52], [10.022, 4.835, 18.459], [2.35, 2.906, 14.312], [2.584, 1.637, 21.565], [5.185, 0.771, 16.503], [2.582, 8.635, 21.561], [3.73, 8.105, 17.936], [4.982, 10.38, 23.57], [4.979, 6.878, 23.572], [0.134, 4.975, 15.205], [3.441, 6.331, 16.857], [1.17, 10.386, 22.047], [5.592, 1.586, 18.463], [7.833, 5.132, 21.568], [10.23, 6.883, 23.574], [6.453, 0.058, 19.9], [7.788, 6.887, 23.523], [8.093, 5.72, 15.943], [6.423, 3.381, 22.048], [2.361, 1.541, 19.424], [1.173, 3.387, 22.049], [4.058, 0.113, 18.912], [5.549, 5.646, 17.467], [7.834, 1.636, 21.567], [5.83, 6.928, 19.923], [7.792, 3.384, 23.525], [1.33, 5.204, 19.269], [3.832, 8.63, 23.146], [9.082, 8.633, 23.151], [5.244, 5.104, 19.324], [6.419, 6.88, 22.049], [9.086, 5.133, 23.152], [2.538, 6.885, 23.516], [3.838, 1.63, 23.149], [0.958, 7.061, 19.925], [6.78, 1.568, 15.238], [6.421, 10.382, 22.048], [0.054, 8.635, 21.761], [1.455, 6.19, 17.457], [6.049, 3.26, 19.731], [1.103, 9.643, 17.198], [5.756, 3.111, 16.759], [9.086, 1.636, 23.152], [0.423, 8.785, 18.913], [0.056, 1.639, 21.761], [2.583, 5.13, 21.563], [1.168, 6.884, 22.045], [3.912, 7.36, 12.802], [7.862, 10.301, 15.326], [0.054, 5.134, 21.759], [0.947, 9.874, 14.092], [4.99, 2.448, 14.428], [9.266, 9.886, 19.096], [2.047, 8.244, 13.686], [8.1, 9.47, 17.248], [6.173, 8.927, 17.698], [0.212, 1.979, 12.217], [4.02, 8.864, 14.855], [1.913, 5.022, 14.327], [3.862, 2.858, 12.884], [9.566, 7.832, 17.527], [1.165, 6.703, 12.54], [7.858, 9.528, 13.318], [7.756, 3.231, 15.201], [2.587, 0.816, 16.02], [3.331, 4.504, 15.957], [8.862, 4.683, 14.028], [3.894, 9.75, 16.672], [3.703, 2.492, 18.184], [8.374, 0.992, 19.646]]}, "structure_after_r2SCAN": {"cell_angstrom": [10.5, 10.5, 29.0], "elements": "O O O O O Si Si Si Si O Si Si O O O O O O O O Si Si O O Si Si O O O O Si O O Si Si O O Si O O Si Si Si Si O Si O O O O O O Si Si O O O Si O O O O O Si O O O O O Si O O Hf O Hf Hf Hf Hf O O O O O O O O O O O Hf O O O O O O O O O O O O O O Hf Hf Hf O O O O O Hf Hf Hf O O O O O Hf Hf Hf Hf Hf Hf O Hf O Hf Hf O O O O O Hf Hf O O Hf O O O O O O Lu Lu O O O Sc Sc O O Lu O O O Lu Sc O Sc", "tags": "01101001111001001110010101100011110000111111101110000111000000000011100122111121112121122122212112121221121221212121121212212222112211112122211211111111111111111111", "positions_angstrom": [[1.5, 6.109, 8.757], [1.194, 9.994, 11.455], [9.193, 9.337, 11.909], [9.453, 1.032, 5.43], [4.752, 6.733, 14.993], [4.208, 8.184, 6.435], [9.647, 2.476, 6.225], [10.013, 6.166, 11.894], [4.673, 8.023, 14.016], [3.775, 9.901, 10.882], [7.896, 3.824, 9.608], [3.072, 6.487, 8.624], [7.533, 4.379, 8.127], [8.22, 2.945, 12.231], [8.498, 3.562, 5.812], [2.8, 2.696, 7.749], [2.264, 1.481, 10.059], [10.297, 4.506, 12.28], [5.322, 6.039, 11.394], [9.347, 2.106, 7.788], [7.524, 4.675, 6.54], [9.698, 3.159, 11.534], [7.769, 8.031, 7.869], [2.818, 1.18, 12.59], [6.704, 9.218, 7.899], [0.203, 7.038, 9.119], [8.738, 6.463, 12.771], [3.265, 4.152, 5.665], [8.193, 6.123, 6.156], [9.105, 8.671, 5.629], [2.523, 0.373, 11.226], [5.575, 3.327, 11.748], [9.49, 0.393, 9.876], [6.754, 2.079, 11.645], [9.963, 10.041, 5.942], [0.976, 9.902, 5.422], [5.645, 8.907, 6.714], [2.952, 1.328, 8.614], [6.115, 0.576, 11.089], [-0.353, 1.669, 15.31], [6.287, 4.881, 11.877], [3.782, 6.333, 11.66], [10.201, 9.677, 10.738], [0.535, 1.069, 16.528], [9.881, 6.251, 10.272], [2.338, 2.895, 6.193], [6.707, 1.382, 13.209], [3.338, 6.785, 10.188], [7.398, 4.928, 10.698], [3.351, 7.867, 7.788], [0.69, 3.065, 6.061], [9.98, 10.101, 7.564], [4.397, 5.188, 6.303], [5.116, 10.351, 10.049], [5.888, 9.139, 9.318], [6.496, 5.052, 13.458], [5.934, 4.643, 6.1], [2.359, 10.478, 6.037], [3.961, 5.355, 7.872], [3.424, 9.337, 5.615], [2.252, 0.192, 7.67], [2.692, 1.472, 5.443], [4.458, 0.77, 8.878], [8.807, 7.499, 6.762], [10.143, 7.243, 7.625], [4.354, 6.725, 5.688], [0.279, 8.532, 9.733], [9.48, 3.53, 9.975], [7.171, 2.427, 10.006], [9.003, 0.622, 8.345], [7.481, 0.161, 7.916], [3.107, 5.04, 12.386], [3.272, 5.509, 22.948], [4.422, 3.758, 23.372], [6.023, 5.103, 15.607], [3.361, 2.906, 15.913], [0.928, 1.407, 13.782], [9.608, 6.258, 16.727], [9.671, 3.767, 23.376], [0.778, 10.726, 19.742], [3.003, 5.657, 18.671], [0.95, 3.672, 19.781], [1.979, 3.765, 23.323], [6.052, 8.549, 13.465], [4.742, 5.509, 21.558], [7.02, 1.49, 17.602], [2.007, 7.081, 14.977], [4.741, 9.011, 21.556], [9.668, 10.766, 23.371], [4.601, 9.15, 19.147], [7.226, 10.765, 23.322], [7.268, 9.014, 21.364], [4.742, 2.012, 21.553], [0.429, 2.052, 17.779], [1.977, 10.762, 23.319], [9.63, 5.218, 18.313], [2.081, 3.165, 14.1], [2.021, 2.017, 21.364], [4.661, 1.1, 16.349], [2.019, 9.016, 21.359], [3.216, 8.443, 17.761], [4.419, 10.761, 23.369], [4.416, 7.259, 23.371], [-0.139, 5.206, 15.107], [3.082, 6.639, 16.682], [0.607, 10.767, 21.846], [5.049, 1.927, 18.319], [7.27, 5.513, 21.367], [9.667, 7.264, 23.372], [5.916, 0.433, 19.7], [7.225, 7.268, 23.322], [7.782, 5.958, 15.793], [5.86, 3.761, 21.846], [1.801, 1.921, 19.222], [0.61, 3.768, 21.848], [3.504, 0.456, 18.732], [5.201, 5.985, 17.296], [7.271, 2.017, 21.365], [5.357, 7.315, 19.736], [7.229, 3.765, 23.323], [0.954, 5.59, 19.108], [3.269, 9.01, 22.945], [8.52, 9.014, 22.95], [4.873, 5.464, 19.14], [5.856, 7.261, 21.847], [8.523, 5.514, 22.951], [1.975, 7.266, 23.315], [3.275, 2.011, 22.947], [0.486, 7.436, 19.734], [6.416, 1.815, 15.307], [5.858, 10.762, 21.846], [-0.509, 9.016, 21.56], [1.102, 6.509, 17.284], [5.578, 3.587, 19.57], [0.592, 10.033, 17.068], [5.318, 3.422, 16.698], [8.523, 2.016, 22.951], [-0.097, 9.154, 18.769], [-0.507, 2.02, 21.56], [2.02, 5.511, 21.362], [0.605, 7.265, 21.843], [3.701, 7.617, 12.682], [7.493, 10.528, 15.24], [-0.509, 5.515, 21.558], [0.72, 10.051, 14.144], [4.719, 2.848, 14.355], [8.721, 10.237, 18.934], [1.743, 8.463, 13.452], [7.597, 9.667, 17.134], [5.615, 9.274, 17.532], [0.096, 1.954, 12.051], [3.697, 9.149, 14.717], [1.598, 5.284, 14.148], [3.653, 3.081, 12.768], [9.141, 8.138, 17.39], [0.891, 6.775, 12.482], [7.558, 9.875, 13.196], [7.428, 3.446, 15.272], [2.094, 1.183, 15.865], [2.942, 4.823, 15.801], [8.624, 4.69, 14.008], [3.375, 10.076, 16.509], [3.183, 2.836, 18.003], [7.815, 1.351, 19.431]]}, "run_times": ["melt and quench of 2 cells with the learned potential PET-MAD, 64 runs (164 atoms): 2,068 to 5,318 s each on 4 vCPUs (AMD EPYC, Intel Xeon).", "r²SCAN relaxation, 128 runs (164 atoms): 130 to 958 s each on 16 vCPUs (AMD EPYC, Intel Xeon).", "HSE06 single point, 4 runs (164 atoms): 495 to 709 s each on 16 vCPUs (AMD EPYC)."]}